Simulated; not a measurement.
{"formula": "Co2CrAl", "space_group": "Fm-3m", "property": "orbital make-up of the electronic states", "method": {"name": "r²SCAN, with Löwdin's projections of the states", "program": "our DFT code", "known_error": "In our tests on 61 crystals, our DFT code and VASP agreed within 0.05 eV on a centre and 1 point on a share nine times in ten, but another choice of orbitals often changes a share by 10 to 60% of itself, and typically moves a centre by 0.1 eV, or by 0.3 for an early metal's d and 0.7 for a metal's p."}, "notes": ["Our DFT code projects the states on free atoms' orbitals, made orthogonal by Löwdin's method, and our own script averages over energy, so counts and shares are approximate.", "A shell's centre is the mean energy of the middle 80% of its filled states, over all its element's atoms, and its marks are the means around their 10% and 90% points. Its count includes its share of the bonds, so a formally empty shell has one too.", "Energies are from the Fermi level, and states are counted down to −12 eV, or −17 for Cr 3d and Al 3p. A shell may have gaps between its marks, so its centre is a mean and needn't be a level. Weight in a distant band can pull a mark far out, and the centre too.", "Densities of states are of both spins, and are converged to about 5%, except beside narrow peaks and in dips. Those at the Fermi level are averaged over about 0.1 eV, so beside a steep edge they take in its tail.", "The rest of the states lies in shells that aren't named, such as most elements' outer s, or in no orbital, as between the atoms. Most metals' empty p shells aren't projected on, so their neighbours' counts and shares take in part of that weight.", "The remaining notes are on the crystal's structure and ground state.", "r²SCAN puts the magnetic metals Cr, Fe and Co too low in energy beside many of their compounds, so one that has been made can seem unstable, most of all where that element is among its competing phases.", "r²SCAN can give a metal moments that are too large, or that the real one lacks, and can choose the wrong order."], "values": {"filled_shells": {"Co 3d": {"electrons_per_atom": 7.9, "centre_eV": -1.87, "lower_mark_eV": -3.7, "upper_mark_eV": -0.6}, "Cr 3d": {"electrons_per_atom": 5.2, "centre_eV": -1.93, "lower_mark_eV": -4.4, "upper_mark_eV": -0.3}, "Al 3p": {"electrons_per_atom": 2.5, "centre_eV": -3.5, "lower_mark_eV": -6.2, "upper_mark_eV": -1.0}}, "states_at_the_fermi_level_per_eV_per_atom": 0.53, "mean_states_per_eV_per_atom_in_ranges_from_the_fermi_level": {"−1.5 to 0 eV": 1.53, "−0.3 to 0 eV": 0.9, "0 to 0.3 eV": 0.45, "0 to 1.5 eV": 0.36}, "shares_at_the_fermi_level_percent": {"Cr 3d": 59, "Co 3d": 31, "Al 3p": 4, "the rest": 5}, "states_at_the_fermi_level_per_eV_per_atom_of_its_element": {"Co 3d": 0.34, "Cr 3d": 1.26, "Al 3p": 0.09}}, "structure": {"cell": {"a": 5.665}, "sites": [["Co", "8c", 0.25, 0.25, 0.25], ["Cr", "4a", 0, 0, 0], ["Al", "4b", 0.5, 0.5, 0.5]], "relaxed_in": "r²SCAN", "starting_structure": "a calculated one from the Materials Project"}, "ground_state": {"method": "r²SCAN", "program": "our DFT code", "energy_above_hull_meV_per_atom": 73, "magnetic_order": "ferromagnetic"}, "notes_on_the_results": {"notes": ["Within 1.5 eV of the Fermi level the density of states, per eV and atom and averaged over about 0.1 eV, is highest (1.98) at −1.30 eV. Within 1.5 eV of the Fermi level it is lowest (0.22) at +0.70 eV."]}, "run_times": {"this_property": ["Our DFT code, r²SCAN single point with density of states (4 atoms, 11×11×11 k-mesh, 20×20×20 k-mesh for the density of states, spin-polarised): 49 s on 4 vCPUs (Intel Xeon)."]}}